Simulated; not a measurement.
{"formula": "TiPd6In", "space_group": "P4/mmm", "property": "surface energy and work function", "of": {"face": "(0 0 1)", "terminations": ["2 Pd, with TiPd at 1.88 Å beneath it as cut", "PdIn, with 2 Pd at 2.06 Å beneath it as cut"]}, "method": {"name": "r²SCAN on a slab", "program": "dft", "known_error": "In our r²SCAN tests, work functions were 0.2 eV too low on average and up to 0.7 (37 faces of 16 crystals), and five elements' mean surface energies within 21% of measurement; compounds' are untested."}, "notes": ["The surface stress is rough: in our test on one face of a metal, it went from 0.8 to 1.9 N/m with the mesh and the thickness.", "The cut breaks 25.7 Pd–In (2.85 Å) and 25.7 Pd–Pd (2.85 Å) bonds per nm², for the two new faces together.", "The slab's two sides differ, so its energy and stress are their means, and any pair of numbers is in the order of the terminations.", "The slab is bare and stoichiometric. A learned potential (PET-OMat) chose its cut and starting positions, from which r²SCAN relaxed it, with its middle held. A reconstruction may have been missed, and no other thickness was tried."], "structure": {"cell": {"a": 3.949, "c": 7.884}, "sites": [["Ti", "1a", 0, 0, 0], ["Pd", "1c", 0.5, 0.5, 0], ["Pd", "1d", 0.5, 0.5, 0.5], ["Pd", "4i", 0, 0.5, 0.239], ["In", "1b", 0, 0, 0.5]], "relaxed_in": "r²SCAN", "starting_structure": "a calculated one from the Alexandria database", "slab": {"atoms": 16, "thickness_A": 15.8, "surface_cell": {"a": 3.95, "b": 3.95, "gamma": 90.0}}}, "values": {"mean_surface_energy_J_per_m2": 1.4, "work_function_eV": [4.58, 4.09], "mean_tensile_surface_stress_averaged_over_directions_N_per_m": 1.6, "outer_atoms_move_out_from_slab_middle_A": [{"Pd": -0.05}, {"Pd": -0.05, "In": -0.03}]}, "ground_state": {"method": "r²SCAN", "program": "dft", "energy_above_hull_meV_per_atom": 0, "magnetic_order": "none"}, "run_times": {"this_property": ["The learned potential PET-OMat, first guess at the structure, which DFT may not use (8 atoms): 14 s on 4 vCPUs (Intel Xeon).", "The learned potential PET-OMat, screening and relaxations of candidate slabs, 3 runs (at most 112 atoms): from 18 s (1 face) to 2.9 min (13 faces) on 16 vCPUs (AMD EPYC), summing to 4.0 min.", "r²SCAN relaxation in a fixed cell, 5 runs (cell with vacuum): from 17 s (16 atoms, 100 k-points, 4 steps) to 74 s (48 atoms, 25 k-points, 5 steps) on 16 vCPUs, summing to 3.8 min.", "r²SCAN single point, 4 runs: from 35 s (8 atoms, 1,764 k-points) to 95 s (8 atoms, 1,862 k-points) on 4 vCPUs (Intel Xeon), summing to 4.5 min.", "r²SCAN single point, 5 runs: from 29 s (16 atoms, 931 k-points) to 3.2 min (48 atoms, 49 k-points, cell with vacuum) on 16 vCPUs, summing to 7.1 min.", "Together these used 4.3 vCPU-hours.", "These runs were for 5 cuts of its faces together."]}}